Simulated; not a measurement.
{"formula": "Hf3Mn2Au", "space_group": "P4/mmm", "property": "Mössbauer parameters", "of": {"nucleus": "197Au"}, "method": {"name": "r²SCAN", "program": "dft", "known_error": "Those of linear gold(I) were 11 to 38% too small, and those of square-planar gold(III) up to 1.9 mm/s off, most of all where the measured one is near zero. These runs use the DFT code's usual PAW data, as the ground state did."}, "notes": ["The hyperfine field rests on the calculated magnetic order, leaves out its orbital and dipolar parts, which can be as large, and isn't given as a value. It has hardly been tested at this nucleus, and may be several times off.", "Spin–orbit coupling is left out, which can move the gradients at and beside Hf and Au. In our tests it moved some heavy elements' by next to nothing, and Bi's in Bi₂Se₃ by over half.", "The gradients are those of the magnetic state, whose order, uneven filling of the orbitals or slight distortion can give a site a gradient or an asymmetry that the structure's symmetry forbids.", "The line was fitted to shifts from −1.47 to +2.45 mm/s, so one outside that range may be further off.", "The remaining notes are on the crystal's structure and ground state.", "r²SCAN can give a metal moments that are too large, or that the real one lacks, and can choose the wrong order.", "r²SCAN's large moments on Mn made several metals' volumes over 5% too large in our tests."], "structure": {"cell": {"a": 3.243, "c": 10.38}, "sites": [["Hf", "1a", 0, 0, 0], ["Hf", "2g", 0, 0, 0.3214], ["Mn", "2h", 0.5, 0.5, 0.1621], ["Au", "1d", 0.5, 0.5, 0.5]], "relaxed_in": "r²SCAN", "starting_structure": "a calculated one from the Alexandria database"}, "values": {"sites": {"Au": {"isomer_shift_mm_per_s": null, "quadrupole_splitting_mm_per_s": -1.91, "Vzz_1e21_V_per_m2": -18.0, "asymmetry": 0, "Vzz_axis": "along c", "contact_hyperfine_field_T": null}}}, "ground_state": {"method": "r²SCAN", "program": "dft", "energy_above_hull_meV_per_atom": 130, "magnetic_order": "antiferromagnetic"}, "notes_on_the_results": {"notes": ["The parameters are for atoms at rest. Velocities are for the γ ray of 77.3 keV. The splitting has the sign of eQVzz, for the ground level's tabulated quadrupole moment Q of +547 mb (Stone, IAEA, INDC(NDS)-0833, 2021).", "At Au the isomer shift comes out as +5.44 mm/s.", "At Au the calculation gives a contact hyperfine field of zero.", "By Löwdin's projections in the DFT code, Au's d orbitals hold 9.52 electrons, and dxy + dx²−y² − (dxz + dyz)/2 − dz² is +0.02, with z along the axis of Vzz. These counts move charge from anions to cations, so they compare only between sites with like neighbours, and to about 0.03 electron. A positive imbalance makes Vzz more positive, but uneven p orbitals, which aren't counted, often outweigh it.", "The isomer shift is against a source in Pt, from the density at the nucleus by a straight line that is fitted to the measured shifts of 12 sites. It misses those by nearly a fifth of their range, so the shift isn't given as a value."]}, "run_times": {"this_property": ["r²SCAN single point with electric field gradients (12 atoms, 900 k-points, spin-polarised): 93 s on 16 vCPUs (Intel Xeon).", "r²SCAN single point with electric field gradients on a coarser k-mesh as a check (12 atoms, 484 k-points, spin-polarised): 2.9 min on 4 vCPUs (Intel Xeon).", "r²SCAN single point (12 atoms, 484 k-points, spin-polarised): 43 s on 16 vCPUs (AMD EPYC).", "Together these used 48 vCPU-minutes."]}}